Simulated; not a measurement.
{"formula": "Zr4Co3Rh", "space_group": "Pm", "property": "surface energy and work function", "of": {"face": "(0 0 1)", "terminations": ["half a plane of Co, with Rh at 0.56 Å beneath it as cut", "half a plane of Co, with Zr at 0.82 Å beneath it as cut"]}, "method": {"name": "r²SCAN on a slab", "program": "dft", "known_error": "In our r²SCAN tests on four faces of Fe and Ni, work functions were 0.25 to 1.0 eV too low, and Fe's mean surface energy matched measurement; other magnets' are untested."}, "notes": ["The slab was started in the crystal's magnetic order, and no other was tried at the face.", "The surface stress is rough: in our test on one face of a metal, it went from 0.8 to 1.9 N/m with the mesh and the thickness.", "The moments are sizes, for each element's outermost atoms, however deep those lie. Each is within a sphere whose radius is about 0.4 of its atom's shortest bond, so a change in that bond at the face changes the value by that alone.", "The cut leaves half of one plane on each side, and a face that ends in a whole plane can have very different values.", "The slab's two sides differ, so its energy and stress are their means, and any pair of numbers is in the order of the terminations.", "The slab is bare and stoichiometric. A learned potential (PET-OMat) chose its cut and starting positions, from which r²SCAN relaxed it, with its middle held. A reconstruction may have been missed, and no other thickness was tried.", "The remaining notes are on the crystal's structure and ground state.", "r²SCAN puts the magnetic metals Cr, Fe and Co too low in energy beside many of their compounds, so one that has been made can seem unstable, most of all where that element is among its competing phases.", "r²SCAN can give a metal moments that are too large, or that the real one lacks, and can choose the wrong order."], "values": {"mean_surface_energy_J_per_m2": 1.95, "work_function_eV": [4.31, 3.73], "mean_tensile_surface_stress_averaged_over_directions_N_per_m": 1.4, "outer_atoms_move_out_from_slab_middle_A": [{"Co": -0.41}, {"Co": -0.38}], "moment_within_spheres_of_topmost_atoms_μB": [{"Co": 1.96}, {"Co": 1.13}], "their_moment_within_spheres_in_the_crystal_μB": [{"Co": 0.9}, {"Co": 0.9}]}, "structure": {"cell": {"a": 5.133, "b": 4.313, "c": 6.047, "beta": 90.83}, "sites": [["Zr", "1a", 0, 0, 0], ["Zr", "1a", 0.2354, 0, 0.5149], ["Zr", "1b", 0.507, 0.5, 0.1501], ["Zr", "1b", 0.7204, 0.5, 0.6593], ["Co", "1a", 0.5223, 0, 0.8788], ["Co", "1a", 0.7, 0, 0.3801], ["Co", "1b", 0.2045, 0.5, 0.7863], ["Rh", "1b", 0.0252, 0.5, 0.2868]], "relaxed_in": "r²SCAN", "starting_structure": "a calculated one from the Open Quantum Materials Database", "slab": {"atoms": 32, "thickness_A": 12.1, "surface_cell": {"a": 6.7, "b": 6.7, "gamma": 80.1}}}, "ground_state": {"method": "r²SCAN", "program": "dft", "energy_above_hull_meV_per_atom": 104, "magnetic_order": "ferrimagnetic"}, "notes_on_the_results": {"notes": ["The cut breaks 18.1 Zr–Zr (3.25 to 3.40 Å), 15.8 Zr–Co (2.53 to 2.86 Å), 13.6 Zr–Rh (2.76 to 2.77 Å), 9.0 Co–Rh (2.79 to 3.15 Å) and 2.3 Co–Co (3.15 Å) bonds per nm², for the two new faces together.", "Another cut of this face gives 1.9 J/m², as the mean of its two sides."]}, "run_times": {"this_property": ["The learned potential PET-OMat, first guess at the structure, which DFT may not use (8 atoms): 8 s on 4 vCPUs (AMD EPYC).", "The learned potential PET-OMat, screening and relaxations of candidate slabs, 3 runs (at most 96 atoms): from 41 s (1 face) to 3.9 min (15 faces) on 16 vCPUs, summing to 5.6 min.", "r²SCAN relaxation in a fixed cell, 5 runs (spin-polarised, cell with vacuum): from 88 s (16 atoms, 72 k-points, 6 steps) to 18 min (40 atoms, 32 k-points, 6 steps) on 16 vCPUs, summing to 37 min.", "r²SCAN single point, 9 runs (spin-polarised): from 45 s (8 atoms, 1,573 k-points) to 5.5 min (24 atoms, 117 k-points, cell with vacuum) on 16 vCPUs, summing to 28 min.", "Together these used 19 vCPU-hours.", "These runs were for 5 cuts of its faces together."]}}